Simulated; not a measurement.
{"formula": "Ca4Sb2O", "space_group": "I4/mmm", "property": "point defect", "of": {"defect": "Sb on O's site"}, "method": {"name": "HSE06 supercell at one k-point, with the atoms held where r²SCAN+rVV10 left them after a search in PBEsol, and corrected for its size", "program": "VASP 6.6.1, with our DFT code for the band gap and the permittivities, and pydefect 0.10.1 for the correction"}, "notes": ["Charges from +3 to −1 were calculated, in a supercell of 49 atoms whose images lie 10.4 Å apart. There, at one mean-value k-point, away from Γ, VASP relaxed 16 defect structures with PBEsol, and then, with r²SCAN+rVV10, the best at each charge that the defect held. A relaxation stops, often at its first step in the second functional, once it is predicted to gain under 4 meV more in the first or 8 meV in the second, and that gain is counted. One that runs out of steps may have up to 50 meV left. The size correction (after Kumagai and Oba) uses a static permittivity of 17 to 33 by axis.", "The remaining notes are on the crystal's structure and ground state.", "The gap in r²SCAN+rVV10 is typically 20 to 30% too narrow, by our tests.", "With spin–orbit coupling a gap in r²SCAN+rVV10 is usually too narrow, so it needn't be nearer the real one than the gap without."], "caution": "Some of these results are doubtful; see the notes after them.", "values": {"host_band_gap_eV": 1.54, "stable_charges": [3, 2, 1, -1], "transition_levels": [{"charges": "+3/+2", "above_valence_band_eV": 0.74, "below_conduction_band_eV": 0.8}, {"charges": "+2/+1", "above_valence_band_eV": 0.76, "below_conduction_band_eV": 0.78}, {"charges": "+1/-1", "above_valence_band_eV": 0.78, "below_conduction_band_eV": 0.76}]}, "structure": {"cell": {"a": 4.668, "c": 16.212}, "sites": [["Ca", "4c", 0, 0.5, 0], ["Ca", "4e", 0, 0, 0.1651], ["Sb", "4e", 0, 0, 0.3607], ["O", "2a", 0, 0, 0]], "relaxed_in": "r²SCAN+rVV10", "starting_structure": "a measured one from the Crystallography Open Database"}, "ground_state": {"method": "r²SCAN+rVV10", "program": "our DFT code", "energy_above_hull_meV_per_atom": 0, "magnetic_order": "none"}, "notes_on_the_results": {"notes": ["VASP then ran HSE06 on five of the defect's structures and on the perfect cell, with the atoms held. Those are the states that were stable in r²SCAN or might become so, and the hybrid hasn't tested any other charge. The valence-band top is the perfect cell's highest level, moved by r²SCAN's step from its k-point to the true top, and the gap of 1.5 eV is HSE06's by our DFT code. These values leave out spin–orbit coupling, which narrows the ground state's gap by 0.18 eV.", "As the Fermi level rises through the gap, the defect's charge goes from +3 to +2, then +1, then −1. (+3/+2) lies 0.74 eV above the valence-band top and 0.80 eV below the conduction-band bottom. (+2/+1) lies 0.76 eV above the valence-band top and 0.78 eV below the conduction-band bottom. (+1/−1) lies 0.78 eV above the valence-band top and 0.76 eV below the conduction-band bottom. It takes more than one electron at once (negative U), and there the charge 0 lies 0.29 eV higher.", "Counting from the valence-band top, the study from r²SCAN+rVV10's energies, in the same gap, has (+3/+2) at 0.64 eV; (+2/−1) at 0.72 eV.", "At a charge of −1, it has 6 Ca at 2.67 to 2.87 Å, where O had 6 Ca at 2.33 to 2.68 Å. At a charge of +1, it has 1 Sb at 2.86 Å and 5 Ca at 2.88 to 3.27 Å, where O had 6 Ca at 2.33 to 2.68 Å (of which 1 Ca is now 4.67 Å away), and lies 1.9 Å off the site, and one Ca atom has moved 2.1 Å away from the defect's site. At a charge of +2, with one unpaired electron and 63% of the atoms' spin on two Sb, it has 2 Sb at 2.87 to 3.19 Å and 4 Ca at 2.91 to 3.18 Å, where O had 6 Ca at 2.33 to 2.68 Å (of which 2 Ca are now 3.53 to 4.94 Å away), and lies 2.1 Å off the site, and one Ca atom has moved 2.1 Å away from the defect's site. At a charge of +3, it has 2 Sb at 2.88 to 2.92 Å and 4 Ca at 2.93 to 3.26 Å, where O had 6 Ca at 2.33 to 2.68 Å (of which 2 Ca are now 3.57 to 5.04 Å away), and lies 2.2 Å off the site, and one Ca atom has moved 2.2 Å away from the defect's site.", "At a charge of +2 and +3 it has moved so far that it is really an interstitial beside a vacancy. Only the nearest neighbours are listed, so longer bonds may be left out.", "The charge +2 is stable by only 0.01 eV, which is within this method's error, so it may not be stable at all."], "on_the_method": {"known_error": "This sort of defect wasn't checked systematically, but donors' levels deeper than 0.1 eV were 0.3 eV from measured ones on average, and anion vacancies' 0.5 eV."}}, "run_times": {"this_property": ["Our DFT code, r²SCAN single point, 2 runs (7 atoms): 6 s (75 k-points) and 7 s (243 k-points) on 4 vCPUs (Intel Xeon Platinum 8488C).", "Our DFT code, r²SCAN single point with band energies, 5 runs (7 atoms, 75 k-points): from 4 s (bands at 5 k-points) to 8 s (bands at 55 k-points) on 4 vCPUs, summing to 29 s.", "Our DFT code, HSE06 single point with band energies (7 atoms, 147 k-points, bands at 2 k-points): 58 s on 16 vCPUs (AMD EPYC).", "Our DFT code, r²SCAN single point with band energies (7 atoms, 147 k-points, bands at 4 k-points): 7 s on 4 vCPUs (AMD EPYC).", "Our DFT code, r²SCAN DFPT Γ-point phonons, permittivity and Born charges with their ground state (7 atoms, 100 k-points, 600-point k-mesh for the density and further k-points of its own for the field's response): 37 s on 16 vCPUs (AMD EPYC).", "pydefect, finite-size charge corrections, 21 runs: 2 to 3 s each on 4 vCPUs, summing to 50 s.", "Its runs, timed or not, include those on the perfect crystal, and the semilocal search for the defect's structures."]}}